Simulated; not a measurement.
{"formula": "Nd2NCl3", "space_group": "Pbcn", "property": "large polarons", "method": {"name": "r²SCAN, by Fröhlich's model and Feynman's solution of it, from the band masses, the Born charges and the vibrations at Γ", "program": "our DFT code", "known_error": "In our tests on six simple semiconductors and halides, the electrons' coupling lay within 20% of the value that follows from measurements in five (listed by Devreese, arXiv:cond-mat/0004497) and was half of it in CuCl (whose measured phonon we took from memory), and holes, edges of d or f bands and compounds of Pb, Bi or Po weren't tested; none of those tests used our PAW files with 4f in the core."}, "notes": ["With 4f held in the core, the band edges are those of the other electrons, and the real crystal may have a 4f level between them.", "Masses are in electron masses, at the polar phonons' energy from each band edge, and α is the Fröhlich coupling. The model leaves out short-range forces, which can trap a carrier whatever its α.", "Here k is in the reciprocal vectors of the cell that is given.", "The remaining notes are on the crystal's structure and ground state.", "Nd is calculated as trivalent, with its 4f electrons held in the core, so their moment and levels are left out. Its PAW file is pslibrary's, regenerated with an added f projector that was set by agreement with VASP.", "The gap in r²SCAN is usually too narrow, but the 4f levels that are left out, above all Pr's and Tb's, can really lie inside a wide gap, and make the real one narrower still."], "caution": "The crystal's structure or ground state is in some doubt; see the notes after the results.", "structure": {"cell": {"a": 13.475, "b": 6.88, "c": 6.273}, "sites": [["Nd", "8d", 0.0921, 0.1759, 0.0058], ["N", "4c", 0, 0.9925, 0.25], ["Cl", "4c", 0, 0.5017, 0.25], ["Cl", "8d", 0.2173, 0.1418, 0.3991]], "relaxed_in": "r²SCAN", "starting_structure": "a calculated one from the Materials Project"}, "values": {"electron_frohlich_coupling": 3.23, "electron_polaron_binding_meV": 119, "electron_polaron_mass_m_e": 1.9, "hole_frohlich_coupling": null, "hole_polaron_binding_meV": null, "hole_polaron_mass_m_e": null, "mean_longitudinal_polar_phonon_meV": 35}, "ground_state": {"method": "r²SCAN", "program": "our DFT code", "energy_above_hull_meV_per_atom": 0, "magnetic_order_without_4f_moments": "none"}, "notes_on_the_results": {"notes": ["ε∞ is 4.07 and ε₀ is 11.7, and 1/ε∞ − 1/ε₀, as a mean over directions, is 0.158. The longitudinal polar modes that screen most lie between 14 and 69 meV. One mean stands for them only roughly.", "Electrons, at Γ: the conductivity mass is 0.92, and α uses ⟨√m⟩² = 0.94. Summed over the polar modes, α is 3.23, and with a mean phonon of 35 meV the length √(ħ/2mω) is 10.7 Å. The polaron is bound by 119 meV, and its mass is 1.9.", "Holes, at a point near k = (0, 0, 0.42): the conductivity mass is 2.1, and α uses ⟨√m⟩² = 2.2. Summed over the polar modes, α is 4.99, and with a mean phonon of 35 meV the length √(ħ/2mω) is 7.0 Å. The polaron is bound by 188 meV, and its mass is 9.2. None of these numbers for the holes counts as a value, since in r²SCAN another valley at a point near k = (0, 0.42, 0), or a flat stretch of the band, lies within 0.05 eV of their edge, and the model leaves that out.", "The remaining notes are on the crystal's structure and ground state.", "Learned potentials relaxed some other structures of this formula and put them higher, and DFT didn't calculate them, so one may still be lower."]}, "run_times": {"this_property": ["Our DFT code, r²SCAN DFPT Γ-point phonons, permittivity and Born charges with their ground state (24 atoms, 18 k-points, 4×4×4 k-mesh for the field's response in a reduced basis): 10 min on 16 vCPUs (Intel Xeon).", "Our DFT code, r²SCAN DFPT Γ-point phonons with their ground state (24 atoms, 64 k-points): 23 min on 16 vCPUs (Intel Xeon).", "Our DFT code, r²SCAN single point with band energies, 4 runs (24 atoms, 18 k-points): from 12 s (bands at 14 k-points) to 38 s (bands at 105 k-points) on 16 vCPUs (Intel Xeon), summing to 88 s.", "Our DFT code, r²SCAN single point with band energies (24 atoms, 18 k-points, bands at 11 k-points): 23 s on 4 vCPUs (Intel Xeon).", "Together these used 9.4 vCPU-hours."]}}